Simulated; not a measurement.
{"conductor": "Cu2Al3 (D513)", "space_group": "P-3m1 (164)", "shape": "a free-standing (0001) film with both faces ending in Al that, as cut, lies 0.95 Å above the next layer, of Cu", "atoms_in_the_bare_cut's_repeat": "Al12Cu8", "nominal_thickness_nm_at_r²SCAN's_lattice": 2.0, "series": ["The (0001) films of Cu2Al3 (D513) with both faces ending in Al that, as cut, lies 0.95 Å above the next layer, of Cu", "Conductors' bare films of about 1.8 nm in thickness"], "about": "The ballistic conductance counts the channels that are open along the current, with the atoms at rest. It's the most that this perfect periodic structure could pass, with ideal contacts, and isn't a resistivity: a real line conducts far less once it's longer than a mean free path, and roughness can scatter its surface's states most.", "method": "Plane-wave PAW DFT in VASP, in r²SCAN, PBEsol and RPBE, at 450 eV, with the datasets Al and Cu, about 15 Å of vacuum and no dipole correction. The structure is r²SCAN's, and in PBEsol and RPBE it's scaled evenly to that method's own bulk volume, without being relaxed again. The self-consistent run, which gives the work function, has a Gaussian smearing of 0.06 eV, and k-points that span 60 Å or more. In its fixed potential we took the bands and their slopes at 346 k-points in r²SCAN, on a mesh that is 2 times as fine near the Fermi level. Our own script then continued each level linearly across its cell of that mesh, found the chemical potential at 300 K, and averaged the number of open channels over the electrons' energies. The bulk's values are calculated likewise, along the same direction. The nominal thickness is that of a layer that holds the conductor's atoms at the bulk's mean volume for an atom. The excess energy is at 0 K, over as much of the bulk crystal as its atoms make. 1 fΩ m² is 10⁻¹⁵ Ω m², and one quantum is 77.5 µS.", "structure_found_by": "It's a flat cut through the crystal. It keeps r²SCAN's bulk lattice along its plane, in the shortest repeat. PBEsol relaxed all its atoms, both as cut and from a shaken start with no symmetry. The shaken one ended no lower, to within 7 meV, so r²SCAN then relaxed the other. Longer repeats and other packings weren't searched, so it needn't be the lowest form, and a real film might reconstruct or break up. r²SCAN's relaxation has 0.1 eV of smearing, and k-points that span 40 Å or more. With those it also tried a start with parallel moments and one with mixed signs. No moment of 0.1 μB stayed that lowers the cell by 3 meV. r²SCAN's final run at that structure had no spin and a conductance along [11-20] of 0.592 per fΩ m². Another start ended 5 meV lower, with a largest moment of 0.05 μB and a conductance along [11-20] of 0.589 per fΩ m². We then relaxed it once more, from that other start, with the final run's settings, and with each stage taking the last one's density. It then lay 6 meV below the first of those two states. The results are all at this last structure, where the other methods have no spin, unless a start from r²SCAN's moments, scaled up, ended over 3 meV lower. Another magnetic order may be lower still.", "tests": "Our sums gave free electrons' exact conductance within 1% in one, two and three dimensions, but they can miscount at a node or a small gap, usually upwards, unless the mesh there is very fine. Several metals' bulk conductances are within about 1% of those that a second code, our DFT code, gave by another method, and CoSi's and CuAl2's within 3%. A finer mesh moved most tested bulks' by at most about 1%. In seven films, of Cu, Ru, Mo, NiAl, MoP, CoSi and NbAs, a cutoff of 600 eV, 5 Å more vacuum, denser k-points or a finer mesh for the bands moved r²SCAN's conductance by at most 1.1%, its excess energy by 0.4% and its work function by 0.03 eV (0.7%). ", "lab_check": "The conductance hasn't been checked against measurements. The work functions missed our check, on 24 clean faces of ten elements, in films of 1.5 nm or more, against Derry, Kern and Worth's recommended values (as arXiv:1902.07811 quotes them). On average r²SCAN's were 0.28 eV (5.9%) off, PBEsol's 0.20 eV (4.2%) and RPBE's 0.41 eV (8.7%), mostly too low, where our mark was 5%. Their changes between faces were 38 to 43% off, against a mark of 35%, though about 89% had the right sign.", "doubts": ["Some of these results are doubtful; see the notes after them."], "results": {"r²SCAN": {"ballistic_conductance_along": {"[11-20]": {"in_quanta_of_2e2_over_h_per_nm_of_width": 15.1, "per_area_of_the_cross_section_per_fOhm_m2": 0.587, "the_bulk's_per_fOhm_m2": 0.547, "over_the_bulk's": 1.07, "quanta_with_the_chemical_potential_shifted_by_eV": {"-0.2": 15.7, "-0.1": 15.6, "+0.1": 14.7, "+0.2": 14.4}, "percent_in_the_up_spin": 54, "conductivity_over_the_bulk's_if_all_states_had_one_lifetime": 0.903}, "[1-100]": {"in_quanta_of_2e2_over_h_per_nm_of_width": 15.1, "per_area_of_the_cross_section_per_fOhm_m2": 0.587, "the_bulk's_per_fOhm_m2": 0.558, "over_the_bulk's": 1.05, "quanta_with_the_chemical_potential_shifted_by_eV": {"-0.2": 15.7, "-0.1": 15.6, "+0.1": 14.8, "+0.2": 14.4}, "percent_in_the_up_spin": 53, "conductivity_over_the_bulk's_if_all_states_had_one_lifetime": 0.903}}, "density_of_states_at_the_chemical_potential_per_eV_and_atom_of_the_conductor": 0.254, "the_bulk's_density_of_states": 0.19, "work_function_eV": 4.34, "excess_energy_eV_per_atom": 0.122, "excess_energy_per_nominal_surface_J_m2": 1.34, "moments_in_the_atoms'_spheres_muB": {"least": 0.0, "most": 0.06, "sum": 0.18}}, "PBEsol": {"lengths_scaled_by": 1.0001, "ballistic_conductance_along": {"[11-20]": {"in_quanta_of_2e2_over_h_per_nm_of_width": 15.8, "per_area_of_the_cross_section_per_fOhm_m2": 0.614, "the_bulk's_per_fOhm_m2": 0.58, "over_the_bulk's": 1.06, "quanta_with_the_chemical_potential_shifted_by_eV": {"-0.2": 15.6, "-0.1": 15.6, "+0.1": 15.9, "+0.2": 15.1}, "conductivity_over_the_bulk's_if_all_states_had_one_lifetime": 0.888}, "[1-100]": {"in_quanta_of_2e2_over_h_per_nm_of_width": 15.8, "per_area_of_the_cross_section_per_fOhm_m2": 0.612, "the_bulk's_per_fOhm_m2": 0.591, "over_the_bulk's": 1.04, "quanta_with_the_chemical_potential_shifted_by_eV": {"-0.2": 15.7, "-0.1": 15.6, "+0.1": 15.7, "+0.2": 15.1}, "conductivity_over_the_bulk's_if_all_states_had_one_lifetime": 0.888}}, "density_of_states_at_the_chemical_potential_per_eV_and_atom_of_the_conductor": 0.31, "the_bulk's_density_of_states": 0.234, "work_function_eV": 4.3, "excess_energy_eV_per_atom": 0.12, "excess_energy_per_nominal_surface_J_m2": 1.32}, "RPBE": {"lengths_scaled_by": 1.0197, "ballistic_conductance_along": {"[11-20]": {"in_quanta_of_2e2_over_h_per_nm_of_width": 16.4, "per_area_of_the_cross_section_per_fOhm_m2": 0.623, "the_bulk's_per_fOhm_m2": 0.608, "over_the_bulk's": 1.02, "quanta_with_the_chemical_potential_shifted_by_eV": {"-0.2": 16.1, "-0.1": 15.6, "+0.1": 16.0, "+0.2": 16.0}, "conductivity_over_the_bulk's_if_all_states_had_one_lifetime": 0.871}, "[1-100]": {"in_quanta_of_2e2_over_h_per_nm_of_width": 16.2, "per_area_of_the_cross_section_per_fOhm_m2": 0.618, "the_bulk's_per_fOhm_m2": 0.618, "over_the_bulk's": 0.999, "quanta_with_the_chemical_potential_shifted_by_eV": {"-0.2": 16.1, "-0.1": 15.5, "+0.1": 15.8, "+0.2": 16.0}, "conductivity_over_the_bulk's_if_all_states_had_one_lifetime": 0.871}}, "density_of_states_at_the_chemical_potential_per_eV_and_atom_of_the_conductor": 0.352, "the_bulk's_density_of_states": 0.274, "work_function_eV": 4.26, "excess_energy_eV_per_atom": 0.096, "excess_energy_per_nominal_surface_J_m2": 1.02}}, "agreement_on_the_conductance_per_area": {"[11-20]": {"range_across_methods_as_percent_of_their_mean": 6, "it_is": "within 3% of the bulk's in at least one method"}, "[1-100]": {"range_across_methods_as_percent_of_their_mean": 5, "it_is": "within 3% of the bulk's in at least one method"}}, "inside_the_film": {"about": "In r²SCAN. The shares of the conductance along [11-20] weigh each state by its projections on the atoms' spheres, which favour d orbitals.", "layers": 20, "spacings_of_the_top_layers_in_the_bulk_and_here_A": [[0.95, 0.909], [0.798, 0.678], [0.798, 0.984]], "percent_of_the_conductance_by_layer_from_the_top": [["Al", 5.7], ["Cu", 9.2], ["Al", 2.6], ["Cu", 8.1], ["Al", 3.1], ["Al", 2.5], ["Cu", 7.2], ["Al", 2.1], ["Cu", 6.8], ["Al", 2.7], ["Al", 2.7], ["Cu", 6.8], ["Al", 2.1], ["Cu", 7.2], ["Al", 2.5], ["Al", 3.1], ["Cu", 8.1], ["Al", 2.6], ["Cu", 9.2], ["Al", 5.7]]}, "structure_in_r²SCAN": {"repeat_A": [[4.0963, 0.0, 0.0], [2.0481, 3.5475, 0.0]], "currents'_directions": {"[11-20]": [1.0, 0.0, 0.0], "[1-100]": [0.0, -1.0, 0.0]}, "atoms_A": [["Al", 4.096, 2.365, 7.495], ["Cu", 2.048, 1.182, 8.405], ["Al", 6.144, 3.547, 9.083], ["Cu", 4.096, 2.365, 10.066], ["Al", 2.048, 1.182, 10.968], ["Al", 4.096, 2.365, 12.49], ["Cu", 2.048, 1.182, 13.466], ["Al", 6.144, 3.547, 14.227], ["Cu", 4.096, 2.365, 15.045], ["Al", 2.048, 1.182, 16.005], ["Al", 4.096, 2.365, 17.495], ["Cu", 2.048, 1.182, 18.455], ["Al", 6.144, 3.547, 19.273], ["Cu", 4.096, 2.365, 20.034], ["Al", 2.048, 1.182, 21.01], ["Al", 4.096, 2.365, 22.532], ["Cu", 2.048, 1.182, 23.434], ["Al", 6.144, 3.547, 24.417], ["Cu", 4.096, 2.365, 25.095], ["Al", 2.048, 1.182, 26.005]]}, "notes_on_the_results": {"doubts": ["It has moments in r²SCAN, unlike the bulk in these runs. r²SCAN tends to overestimate a metal's moments, so they may be too large or spurious.", "Only r²SCAN's values are of a state with spin, as the other methods' final runs have none, which is part of their spread.", "In r²SCAN two starts ended in different states of the spins, and this is the lowest that we found."]}, "run_times": ["r²SCAN relaxation of a bulk crystal, in VASP, 2 runs (5 atoms): 97 to 263 s each on 16 vCPUs (AMD EPYC).", "r²SCAN bands of a bulk crystal, in VASP (5 atoms): 396 s on 32 vCPUs (AMD EPYC).", "PBEsol relaxation of a bulk crystal, in VASP, 2 runs (5 atoms): 46 to 96 s each on 16 vCPUs (AMD EPYC).", "PBEsol bands of a bulk crystal, in VASP (5 atoms): 164 s on 32 vCPUs (AMD EPYC).", "RPBE relaxation of a bulk crystal, in VASP, 2 runs (5 atoms): 24 to 106 s each on 16 vCPUs (Intel Xeon).", "RPBE bands of a bulk crystal, in VASP (5 atoms): 156 s on 32 vCPUs (AMD EPYC).", "PBEsol relaxation of a film, in VASP, 2 runs (20 atoms): 273 to 1,413 s each on 16 vCPUs (AMD EPYC).", "r²SCAN relaxation of a film, in VASP (20 atoms): 1,015 s on 16 vCPUs (Intel Xeon).", "r²SCAN single point of a film, in VASP, 5 runs (20 atoms): 420 to 2,264 s each on 16 vCPUs (AMD EPYC, Intel Xeon).", "r²SCAN bands of a film, in VASP, 2 runs (20 atoms): 6,314 to 8,025 s each on 16 vCPUs (AMD EPYC).", "r²SCAN single point of a bulk crystal, in VASP (5 atoms): 118 s on 16 vCPUs (Intel Xeon).", "PBEsol bands of a film, in VASP, 2 runs (20 atoms): 2,430 to 2,994 s each on 16 vCPUs (AMD EPYC, Intel Xeon).", "PBEsol single point of a bulk crystal, in VASP (5 atoms): 45 s on 16 vCPUs (AMD EPYC).", "RPBE bands of a film, in VASP, 2 runs (20 atoms): 2,620 to 2,670 s each on 16 vCPUs (AMD EPYC, Intel Xeon).", "RPBE single point of a bulk crystal, in VASP (5 atoms): 42 s on 16 vCPUs (AMD EPYC).", "r²SCAN relaxation and then bands of a film, in VASP (20 atoms): 10,651 s on 16 vCPUs (AMD EPYC).", "PBEsol single point of a film, in VASP (20 atoms): 859 s on 16 vCPUs (AMD EPYC).", "RPBE single point of a film, in VASP (20 atoms): 588 s on 16 vCPUs (AMD EPYC)."]}